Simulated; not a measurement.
{"film": "amorphous In–Zn oxide (In:Zn = 5:1)", "defect": "an oxygen vacancy", "method": "Plane-wave PAW DFT in VASP 6.6.1, with the potentials In_d, Ga_d_GW, Zn, O and H, at 450 eV, in a periodic amorphous cell of about 72 metal atoms, made self-consistent at the one k-point (¼, ¼, ¼). Each run begins with a rough one in PBEsol, which in a charged cell gives a BRMIX warning, as it starts from neutral atoms. Every run is a single point at a structure that r²SCAN relaxed in our DFT code, in a cell that a learned potential had quenched. A defect's structure is a minimum from a search about one site. It needn't be the lowest there, nor its charge the stable one. The cell has one defect for about 100 O, and a uniform background cancels any charge. Its O are matched to the perfect film's by the least movement, which also names any vacant site, and a distance from the defect is from the nearest of that site and its H. r²SCAN and LAK are meta-GGAs, and HSE06 is a screened hybrid. A quadrupole coupling, as NMR sees it, is C_Q = eQV_zz/h, where V_zz is the largest principal value in size of the electric field gradient at the nucleus, with the atoms at rest and no spin. η is that tensor's asymmetry, from 0 to 1, and near 1 the sign of C_Q means little. Q is 2.85783 for ²H, −25.58 for ¹⁷O, 772 for ¹¹⁵In, 107 for ⁷¹Ga and 122 for ⁶⁷Zn, in mb (Pyykkö, Mol. Phys. 116, 1328, 2018), the last good to 8%. The cores are frozen, so their polarisation is left out. The atoms described are any H, any hydroxyl's O, the nearest metal to any H on metal and, where electrons are trapped, the nearby metal or pair of metals whose spheres gain most s electrons in r²SCAN. Beside an H, those must also match the metals that hold the electrons in our DFT code. If that leaves no O or no metal, the most changed one is added, which is that within 4 Å whose 1s level the defect moves most, up or down. In, Ga and Zn count as bonded to O within 2.65, 2.35 and 2.5 Å, and to H within 2.45, 2.2 and 2.25, and H to O within 1.3.", "film's_making": "The film is modelled by 7 cubic, periodic and stoichiometric cells of 174 atoms, with no surface and no hydrogen of their own. A learned potential cooled each from a melt, at 30 K/ps from 1,900 to 700 K, at no pressure. Most compositions were cooled more slowly, but those like this one then tend to crystallise. 1 more of this film's cells was dropped for beginning to crystallise. r²SCAN relaxed the cells to zero pressure, though a cube keeps a shear stress of about 1 GPa, and aged them: it put a vacancy (neutral, and +2) or a proton at each O, or a hydride beside each metal atom, relaxed, undid that and relaxed again, and kept any form that was over 0.04 eV lower with no O–O or metal–metal bond. A wider search can still find lower ones. A sputtered or ALD film isn't made so, and its structure may differ.", "known_errors": "Against PySCF's r²SCAN with all electrons in 11 small molecules, the gradients at In, Ga and Zn were on average 10 to 12% too small with the usual potentials, and 2 to 4% with semicore ones, which free the next s and p shells. With either they were about 4% too small at O, and 3% too large at H. In four cells of amorphous InGaZnO₄, semicore potentials raised In's by 10%, Ga's by 9% and Zn's by 4%. No value here is corrected for that. In five defects' cells with the usual potentials, a cutoff of 600 eV or four k-points moved an element's in r²SCAN by under 1% on average. No larger cell was tried, and no second code has repeated a film.", "lab_check": "Against seven measured couplings of Zn, Ga and O in crystalline oxides and hydroxides, r²SCAN's median miss was 20%, which misses our bar of 15%, LAK's 20% and HSE06's 18%. r²SCAN's were 20 to 26% too small at three Ga, 43% at the one Zn, and up to 17% too large at three O. With semicore potentials, which we tried afterwards, its median miss was 18%. We found none at In or H, or in a film.", "series": "Quadrupole couplings: oxygen vacancies in amorphous In–Zn oxide (In:Zn = 5:1)", "cell": {"name": "cell 4, site 76", "atoms_with_no_defect": "In60 Zn12 O102", "side_Å": 13.25, "film's_density_g/cm³": 6.63}, "charge": "0", "metals_about_the_vacant_site_in_the_perfect_film": "In3", "atoms_within_4_Å_of_the_defect_or_described_below,_by_their_numbers_in_this_cell,_xyz_in_Å": "the vacant site: 0.00 0.00 0.00; In 21: -0.14 1.33 -0.75; In 8: 1.63 -0.91 -0.10; In 7: 0.03 1.58 2.14; O 142: -1.36 -2.42 -0.09; O 90: -1.38 -0.08 2.41; O 163: -1.58 2.19 0.72; O 141: 1.38 2.31 0.75; In 35: -2.20 -1.00 -1.40; O 88: -1.64 0.89 -2.18; Zn 64: -0.82 -1.92 1.99; O 170: 0.95 -2.47 1.27; O 73: 0.14 -1.16 -2.79; O 80: 1.76 0.55 2.82; O 81: 2.80 -0.08 -1.93; O 172: 0.88 2.71 -1.99; O 166: 2.05 -2.68 -1.25; O 99: -3.53 -0.82 0.36; O 104: 3.56 -0.51 0.79; In 46: -3.33 1.05 1.47; In 32: 0.31 -3.80 -0.28; In 28: 3.21 1.55 1.53", "about_this_form": ["In r²SCAN this form's highest filled level lies 0.3 to 0.7 eV under the conduction edge. "], "nuclei": [{"nucleus": "¹⁷O of atom 141", "is": "the most changed O within 4 Å", "neighbours_(and_how_many_O_each_metal_has)": "Zn at 1.89 Å (4 O), In at 2.07 Å (5 O), In at 2.14 Å (5 O), In at 2.34 Å (4 O)", "from_the_defect_Å": 2.79, "in_the_perfect_film": "Zn at 1.85 Å (4 O), In at 2.04 Å (5 O), In at 2.04 Å (6 O)", "moved_from_there_Å": 0.15, "in_the_perfect_film_in_r²SCAN": {"C_Q_MHz": 5.06, "η": 0.18}, "C_Q_MHz": {"r²SCAN": 3.43, "LAK": 3.16, "HSE06": 3.75}, "η": {"r²SCAN": 0.33, "LAK": 0.35, "HSE06": 0.31}}, {"nucleus": "¹¹⁵In of atom 21", "is": "a metal with a share of the trapped electrons", "neighbours": "O at 2.12, 2.13, 2.23 and 2.34 Å; nearest metal In at 2.90 Å", "from_the_defect_Å": 1.53, "in_the_perfect_film": "O at 2.07, 2.08, 2.14, 2.14 and 2.29 Å; nearest metal In at 3.19 Å", "moved_from_there_Å": 1.98, "s_electrons_gained_in_r²SCAN": 0.11, "in_the_perfect_film_in_r²SCAN": {"C_Q_MHz": -136, "η": 0.93}, "C_Q_MHz": {"r²SCAN": -137, "LAK": -153, "HSE06": -146}, "η": {"r²SCAN": 0.96, "LAK": 0.8, "HSE06": 0.9}}, {"nucleus": "¹¹⁵In of atom 8", "is": "a metal with a share of the trapped electrons", "neighbours": "O at 2.16, 2.16, 2.19 and 2.33 Å; nearest metal In at 2.93 Å", "from_the_defect_Å": 1.87, "in_the_perfect_film": "O at 2.04, 2.11, 2.15, 2.16 and 2.29 Å; nearest metal Zn at 3.12 Å", "moved_from_there_Å": 0.24, "s_electrons_gained_in_r²SCAN": 0.09, "in_the_perfect_film_in_r²SCAN": {"C_Q_MHz": -192, "η": 0.71}, "C_Q_MHz": {"r²SCAN": -176, "LAK": -195, "HSE06": -187}, "η": {"r²SCAN": 0.66, "LAK": 0.58, "HSE06": 0.66}}], "other_atoms_within_4_Å": {"columns": "the atom (and its neighbours), its distance from the defect in Å, C_Q in MHz in the perfect film in r²SCAN, the same here in r²SCAN, LAK and HSE06, and η here in r²SCAN", "rows": ["In 7 (5 O, was 6 O) 2.65 -192 250 247 264 0.93", "O 142 (In3Zn) 2.78 2.77 2.91 2.74 3.09 0.87", "O 90 (In3Zn) 2.78 2.43 1.26 1.20 1.33 0.52", "O 163 (In4) 2.79 -2.55 2.52 2.34 2.63 0.89", "In 35 (5 O, was 6 O) 2.80 -242 -220 -219 -233 0.52", "O 88 (In4) 2.87 1.69 2.32 2.09 2.42 0.68", "Zn 64 (5 O) 2.88 16.6 17.4 17.9 17.9 0.81", "O 170 (In2Zn2) 2.94 -1.43 -1.88 -1.73 -1.87 0.34", "O 73 (In3, was In4) 3.02 1.93 1.93 1.86 2.01 0.67", "O 80 (In3) 3.37 4.72 4.88 4.45 5.21 0.42", "O 81 (In3Zn) 3.41 2.94 2.13 2.00 2.39 0.76", "O 172 (In3Zn, was In2Zn) 3.47 3.33 2.66 2.55 2.85 0.27", "O 166 (In4) 3.60 1.89 2.05 1.85 2.25 0.79", "O 99 (In4) 3.65 2.35 2.35 2.29 2.40 0.78", "O 104 (In3Zn) 3.69 2.56 -2.14 2.04 -2.32 1.00", "In 46 (6 O, was 5 O) 3.78 137 110 108 116 0.66", "In 32 (6 O) 3.83 216 175 173 184 0.96", "In 28 (5 O) 3.88 94 199 195 211 0.60"]}, "run_times": ["r²SCAN ground state, with core levels and field gradients, in VASP, 2 runs (173 to 174 atoms): 573 to 800 s each on 16 vCPUs (Intel Xeon).", "LAK ground state, with core levels and field gradients, in VASP (173 atoms): 1,028 s on 16 vCPUs (AMD EPYC).", "HSE06 ground state, with core levels and field gradients, in VASP (173 atoms): 3,086 s on 16 vCPUs (AMD EPYC)."]}